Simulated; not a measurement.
{"property": "core-level binding energies and their shifts (XPS)", "surface": "bare Ge(100), with buckled dimers (p(2×2))", "species": "What this step leaves on the surface.", "step": "Dissociative adsorption, on bare Ge(100), with buckled dimers (p(2×2)): MgCp₂ dissociates at its bond to Cp", "equation": "MgCp₂ → Mg(C₅H₅)* + C₅H₅*", "notation": "A star marks what is bound to the surface. Cp is cyclopentadienyl.", "molecules": ["MgCp₂, bis(cyclopentadienyl)magnesium"], "structure_from": "r²SCAN+rVV10 in our DFT code relaxed it, after a search with a learned potential. In that functional the step's energy is -1.39 eV, where a negative one is downhill. That doesn't show that the step occurs, and the product may have lower forms.", "series": ["Core levels after a step on several surfaces: MgCp₂ dissociates at its bond to Cp, changing the surface"], "slab": "The slab was cut from the bulk crystal, with 7 atomic layers and an H-capped back. The lowest 2 layers and their H are held. Here its cell has 56 Ge, 26 H, Mg and 10 C in all, on 1.28 nm², which makes 0.78 of the added species per nm². The p(2×2) buckling stands in for the real face's closely related c(4×2).", "definition": "A binding energy is the energy that takes one electron out of that atom's core shell, with the other electrons relaxed and the nuclei held, as in the main line of an X-ray photoelectron spectrum (XPS). It counts from the clean face's vacuum level, with the substrate's own lines held where they are on the clean face, as spectra are aligned in practice. A measured spectrum counts from the sample's Fermi level, and so lies several eV lower, so it's the distances between the lines here, the substrate's included, that compare with one. A shift is this line less the other, so that a positive one is a higher binding energy. Its initial-state part is the change in the depth of the shell's Kohn–Sham level without a hole, and its final-state part is the rest, which is negative where the hole is better screened. Satellites, multiplets and vibrations are left out.", "method": "Plane-wave PAW DFT in VASP 6.6.1, in r²SCAN, HSE06 and PBEsol, all on that one structure, with a cutoff of 450 eV, real-space projectors, Gaussian smearing of 0.05 eV, a shifted 2×2 mesh, and the Coulomb kernel cut off across the vacuum. The PAW files are Ge_d, H, Mg_GW and C. Each energy is the difference of two self-consistent total energies, with and without the hole (ΔSCF). The hole is spherical and has no spin, and the rest of the core is frozen. The runs have no spin. The electron leaves the slab. Our own classical correction turns the thin slab, with a hole in every cell, into a thick solid with one hole. It treats the hole as a charge in a layered dielectric (after Komsa and Pasquarello, Phys. Rev. Lett. 110, 095505, 2013), whose permittivity is the slab's own answer to a field in r²SCAN. With a hole the bands' fillings are held, with few or no empty bands, so VASP's warnings of too few bands and of their order are expected. The energy is minimised until a step gains under 3 meV, or for at most 16 steps (twice, if those still gain over 30), in PBEsol from the ground state's orbitals, and then in each other functional from the last one's. That aims at the state which grows out of the ground state, though where the hole pulls an empty level down, electrons can drift into it. Ge's 3d shell is in the valence, so a hole in its 3p shell stands in for one in 3d. HSE06 took one point of that mesh, plus r²SCAN's change from there to the whole mesh. Charges are Bader's, from critic2, and count the hole's own. They're only a rough guide to a shift, since a hole makes its atom's basin swell, and the border between two atoms of one element moves easily. So a species' gain of Bader electrons overstates what the hole draws from the slab, most of all where its atom is bonded to the surface. A bond here is a distance within about 0.4 Å of the sum of two covalent radii.", "scale": "The calculation gives only differences, so each functional is made to match one measured line of each element, which no shift depends on: Mg 2p3/2 at 49.5 eV from the Fermi level in magnesium (as given by the X-Ray Data Booklet), with HSE06 made to match r²SCAN on MgCp2 gas instead; C 1s at 290.84 eV in CH4 gas (as given by Wang and Chong, 2025); Ge 3d5/2 at 36.85 eV in GeH4 gas (our estimate from the unresolved doublet's 36.9 eV in Perry and Jolly, 1973, on a later calibration). ", "known_errors": "Our lab check was on bare and ended faces of Si, Ge, diamond and SiC, small organic molecules on Si and Ge, and bare III–V faces. r²SCAN missed 31 measured shifts between two lines of one element in one sample by 0.12 eV on average, or 25% of their mean size (HSE06 by 0.12 eV and PBEsol by 0.14 eV), and by 0.6 at most, and had the right sign in 24 of the 25 of 0.2 eV or more. It missed 6 distances between lines of unlike elements by 0.17 eV on average, or 0.06% (HSE06 by 0.16 eV and PBEsol by 0.24 eV), and by 0.3 at most. In a change of those from one species or surface to another it missed by 0.23 eV, or 25% of the changes' mean size. That met our own marks. It had no case like this one, with such a species on this sort of substrate, so these values' errors may be larger. The scale of Mg is set in a metallic crystal, and carries over to other materials less well. On such scales r²SCAN's binding energies of gases were off from measurements by -0.1 to +0.1 eV for Sn, -1.2 to -0.3 eV for Ti, -1.1 to -0.3 eV for Cr, +0.3 to +0.4 eV for Fe and +0.2 to +0.9 eV for Co (at most 0.3%), and no other element was tested. A distance between such a line and another element's has that error too, and shifts between like compounds should be surer. On the molecules by which we chose the PAW files, r²SCAN's shifts differed on average from those of all-electron PySCF, whose whole core relaxes, by 0.29 eV for Mg (12%; 4 molecules; 0.07 eV in the final-state part alone), 0.05 eV for C (1%; 10 molecules; 0.03 eV in the final-state part alone) and 0.04 eV for Ge (1%; 5 molecules; 0.10 eV in the final-state part alone). In tests on a few insulators and semiconductors, a line moved by 0.03 eV on average and 0.16 at most with the holes twice as far apart, at the same coverage (21 holes, in PBEsol); by 0.03 eV on average and 0.10 at most with a thicker slab (9 holes, in PBEsol); by 0.01 eV on average and 0.08 at most with a finer k-mesh (15 holes, in PBEsol); by 0.03 eV on average and 0.13 at most with a cutoff of 600 eV and exact projectors (9 holes, in r²SCAN). No shift of a surface species from a free molecule was checked against measurements, and such a one also has the error of the face's vacuum level. The lines are for this coverage, and include the field of the species in the other cells. In three PBEsol tests outside metals, a quarter of the coverage moved a line by 0.14 to 0.37 eV, or 14 to 27% of the species' change to the vacuum level. A line also depends on its structure: bonds 0.02 Å shorter moved one molecule's Hf 4f by 0.22 eV.", "substrate": {"about": "Its own lines are of a hole on one atom near the clean slab's middle, which is only 4 Å under its outermost atoms, moved by their initial-state shifts to the mean of that element's atoms there.", "binding_energy_eV": {"Ge 3d5/2": {"r²SCAN": 33.8, "HSE06": 33.82, "PBEsol": 33.82}}, "standard_deviation_of_those_atoms'_levels_in_r²SCAN_eV": {"Ge": 0.07}, "electronic_permittivity_in_the_slab's_middle_in_r²SCAN": 17.4, "change_of_the_vacuum_level_from_the_clean_face's_in_r²SCAN_eV": -0.26}, "lines": [{"line": "Mg 2p3/2", "atom": "Mg1", "which_is": "Mg in C5H5Mg, bonded to 5 C, and to 2 Ge of the surface", "atoms_like_it_with_itself": 1, "bond_lengths_ang": {"C": [2.33, 2.33, 2.33, 2.34, 2.34], "surface Ge": [2.73, 2.75]}, "height_over_the_clean_face's_outermost_heavy_atom_ang": 1.5, "binding_energy_eV": {"r²SCAN": 55.06, "HSE06": 55.04, "PBEsol": 54.81}, "shifts": [{"from": "free MgCp2's Mg bonded to 10 C", "eV": {"r²SCAN": -1.6, "HSE06": -1.62, "PBEsol": -1.69}, "initial-state_part_in_r²SCAN_eV": 0.74, "final-state_part_in_r²SCAN_eV": -2.34}], "in_r²SCAN": {"bader_charge_without_and_with_the_hole_e": [1.57, 1.5], "species'_gain_of_bader_electrons_with_the_hole": 0.75, "correction_for_the_hole's_images_already_included_eV": 2.62}}, {"line": "C 1s", "atom": "C2", "which_is": "C in C5H5, bonded to H and 2 C, and to Ge of the surface", "atoms_like_it_with_itself": 1, "bond_lengths_ang": {"H": [1.09], "C": [1.43, 1.46], "surface Ge": [2.23]}, "height_over_the_clean_face's_outermost_heavy_atom_ang": 1.4, "binding_energy_eV": {"r²SCAN": 289.39, "HSE06": 289.41, "PBEsol": 289.36}, "shifts": [{"from": "free MgCp2's C bonded to H, 2 C and Mg", "eV": {"r²SCAN": -0.58, "HSE06": -0.6, "PBEsol": -0.72}, "initial-state_part_in_r²SCAN_eV": 1.56, "final-state_part_in_r²SCAN_eV": -2.14}], "in_r²SCAN": {"bader_charge_without_and_with_the_hole_e": [-0.24, -1.25], "species'_gain_of_bader_electrons_with_the_hole": 0.46, "correction_for_the_hole's_images_already_included_eV": 2.47}}, {"line": "C 1s", "atom": "C3", "which_is": "C in C5H5Mg, bonded to H, 2 C and Mg", "atoms_like_it_with_itself": 5, "bond_lengths_ang": {"H": [1.08], "C": [1.41, 1.42], "Mg": [2.33]}, "height_over_the_clean_face's_outermost_heavy_atom_ang": 3.6, "binding_energy_eV": {"r²SCAN": 289.0, "HSE06": 288.99, "PBEsol": 289.02}, "shifts": [{"from": "free MgCp2's C bonded to H, 2 C and Mg", "eV": {"r²SCAN": -0.97, "HSE06": -1.02, "PBEsol": -1.06}, "initial-state_part_in_r²SCAN_eV": 0.41, "final-state_part_in_r²SCAN_eV": -1.38}], "in_r²SCAN": {"bader_charge_without_and_with_the_hole_e": [-0.24, -1.3], "species'_gain_of_bader_electrons_with_the_hole": 0.19, "range_of_the_like_atoms'_initial-state_shifts_from_this_one_eV": [-0.05, 0.02], "correction_for_the_hole's_images_already_included_eV": 2.99}}, {"line": "C 1s", "atom": "C4", "which_is": "C in C5H5, bonded to H and 2 C", "atoms_like_it_with_itself": 2, "bond_lengths_ang": {"H": [1.08], "C": [1.36, 1.45]}, "height_over_the_clean_face's_outermost_heavy_atom_ang": 1.1, "binding_energy_eV": {"r²SCAN": 288.89, "HSE06": 288.92, "PBEsol": 288.86}, "shifts": [{"from": "free MgCp2's C bonded to H, 2 C and Mg", "eV": {"r²SCAN": -1.09, "HSE06": -1.09, "PBEsol": -1.22}, "initial-state_part_in_r²SCAN_eV": 0.98, "final-state_part_in_r²SCAN_eV": -2.07}], "in_r²SCAN": {"bader_charge_without_and_with_the_hole_e": [-0.12, -1.24], "species'_gain_of_bader_electrons_with_the_hole": 0.34, "range_of_the_like_atoms'_initial-state_shifts_from_this_one_eV": [0.0, 0.09], "correction_for_the_hole's_images_already_included_eV": 2.47}}, {"line": "C 1s", "atom": "C5", "which_is": "C in C5H5, bonded to H and 2 C", "atoms_like_it_with_itself": 2, "bond_lengths_ang": {"H": [1.09], "C": [1.41, 1.45]}, "height_over_the_clean_face's_outermost_heavy_atom_ang": 1.5, "binding_energy_eV": {"r²SCAN": 289.36, "HSE06": 289.39, "PBEsol": 289.32}, "shifts": [{"from": "free MgCp2's C bonded to H, 2 C and Mg", "eV": {"r²SCAN": -0.61, "HSE06": -0.62, "PBEsol": -0.76}, "initial-state_part_in_r²SCAN_eV": 1.53, "final-state_part_in_r²SCAN_eV": -2.14}], "in_r²SCAN": {"bader_charge_without_and_with_the_hole_e": [-0.19, -1.27], "species'_gain_of_bader_electrons_with_the_hole": 0.43, "range_of_the_like_atoms'_initial-state_shifts_from_this_one_eV": [0.0, 0.16], "correction_for_the_hole's_images_already_included_eV": 2.49}}, {"line": "Ge 3d5/2", "atom": "Ge6", "which_is": "surface Ge bonded to 3 Ge, and to Mg of the species", "atoms_like_it_with_itself": 2, "bond_lengths_ang": {"Ge": [2.49, 2.5, 2.53], "species Mg": [2.73]}, "height_over_the_clean_face's_outermost_heavy_atom_ang": -0.2, "binding_energy_eV": {"r²SCAN": 33.22, "HSE06": 33.27, "PBEsol": 33.32}, "shifts": [{"from": "the substrate's own line", "eV": {"r²SCAN": -0.58, "HSE06": -0.55, "PBEsol": -0.51}, "initial-state_part_in_r²SCAN_eV": -0.6, "final-state_part_in_r²SCAN_eV": 0.02}], "in_r²SCAN": {"bader_charge_without_and_with_the_hole_e": [-0.35, -0.57], "range_of_the_like_atoms'_initial-state_shifts_from_this_one_eV": [0.0, 0.06], "correction_for_the_hole's_images_already_included_eV": 2.31}}, {"line": "Ge 3d5/2", "atom": "Ge7", "which_is": "surface Ge bonded to 3 Ge, and to C of the species", "atoms_like_it_with_itself": 1, "bond_lengths_ang": {"Ge": [2.43, 2.5, 2.53], "species C": [2.23]}, "height_over_the_clean_face's_outermost_heavy_atom_ang": -0.5, "binding_energy_eV": {"r²SCAN": 34.16, "HSE06": 34.24, "PBEsol": 34.14}, "shifts": [{"from": "the substrate's own line", "eV": {"r²SCAN": 0.36, "HSE06": 0.42, "PBEsol": 0.32}, "initial-state_part_in_r²SCAN_eV": 0.33, "final-state_part_in_r²SCAN_eV": 0.03}], "in_r²SCAN": {"bader_charge_without_and_with_the_hole_e": [0.27, -0.01], "correction_for_the_hole's_images_already_included_eV": 2.32}}], "agreement_of_the_functionals": {"shifts_whose_sign_they_agree_on": 7, "shifts_whose_sign_they_disagree_on": 0, "their_mean_span": "0.11 eV, or 13% of the shifts' mean size"}, "clean_face's_top_atoms'_binding_energies_in_r²SCAN_eV": ["Ge bonded to 3 Ge, 0.0 Å deep: 33.29", "Ge bonded to 4 Ge, 1.6 Å deep: 33.65", "Ge bonded to 3 Ge, 0.8 Å deep: 33.86"], "structure": {"about": "In Å, with z along the outward normal. The atoms with lines are numbered, and the rest of the species and the slab's nearest atoms follow.", "cell_ang": [[11.313, 0.0, 0.0], [0.0, 11.313, 0.0], [0.0, 0.0, 24.0]], "atoms": ["Mg1 0.00 0.00 0.00", "C2 2.36 -3.98 -0.06", "C3 -0.81 -0.23 2.17", "C4 4.61 -3.67 -0.39", "C5 4.03 -2.39 -0.01", "Ge6 -0.58 -2.08 -1.68", "Ge7 1.26 -3.78 -1.99", "C -1.80 0.43 1.41", "C -1.27 1.68 0.99", "C 0.05 1.79 1.51", "C 0.33 0.61 2.23", "H -2.79 0.06 1.18", "H -1.80 2.43 0.41", "H 0.72 2.63 1.37", "H 1.25 0.40 2.76", "H -0.92 -1.20 2.64", "C 3.63 -4.61 -0.41", "C 2.67 -2.62 0.26", "H 1.55 -4.50 0.44", "H 3.74 -5.65 -0.70", "H 5.65 -3.82 -0.63", "H 4.59 -1.56 0.42", "H 1.98 -1.90 0.67", "Ge 3.92 -1.20 -2.05", "Ge 3.13 -3.07 -3.37", "Ge -2.34 -3.25 -3.00", "Ge 0.48 -0.45 -3.25", "Ge 0.41 -5.89 -3.02", "Ge -3.37 -5.02 -1.50", "Ge 2.13 0.55 -1.65", "Ge -4.30 -9.80 -1.46", "Ge -5.11 -5.98 -3.06", "Ge -5.99 -8.13 -2.27", "Ge -1.75 -6.73 -2.27", "Ge -1.01 -4.54 -4.61", "Ge 1.77 -1.72 -4.85", "Ge -2.59 -8.88 -3.07"]}, "run_times": ["the ground state of a slab in VASP, in PBEsol and then r²SCAN, with its answer to a field (93 atoms): 1,052 s on 16 vCPUs (Intel Xeon).", "the ground state of a slab in VASP, in PBEsol and then r²SCAN and then HSE06 (93 atoms): 2,520 s on 16 vCPUs (AMD EPYC).", "a core hole of a slab in VASP, in PBEsol and then r²SCAN, 7 runs (93 atoms): 614 to 992 s each on 16 vCPUs (AMD EPYC, Intel Xeon).", "a core hole of a slab in VASP, in PBEsol and then r²SCAN and then HSE06, 7 runs (93 atoms): 1,326 to 1,940 s each on 16 vCPUs (AMD EPYC, Intel Xeon)."]}